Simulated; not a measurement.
{"film": "amorphous In–Ga–Zn oxide (In:Ga:Zn = 3:1:2)", "defect": "a proton", "series": "Protons in whole cells of amorphous In–Ga–Zn oxides, from film to film", "method": "Plane-wave PAW DFT in our DFT code, at the one k-point (¼, ¼, ¼) and at the film's own fixed lattice. r²SCAN found the structures, with the middle of a smooth cutoff at 330 eV in the searches and then at 540 eV. HSE06, DD-PBE0 and HISS are single points at those structures, at 510 eV. DD-PBE0 has 1/ε∞ = 0.26 of exact exchange, by the film's calculated ε∞, and HISS is a double range-separated hybrid. An even number of electrons was relaxed without spin, and then tested for a lower magnetic state in r²SCAN, but not in the hybrids. \"HSE06, relaxed\" has each structure converged again in HSE06. The search alone was at the k-point (½, ½, ½). A site is named by the metals about its O in the perfect film. The proton was relaxed from three starts on every O, and from more on the lower ones, with no anneal of the film. The hydride was relaxed in holes throughout the cell, and again about the lowest. A minimum or a hop wasn't kept if its atoms that move over 0.5 Å are 20 or more, and form a chain across the cell, and so join their own images. A glass can relax for good when it's disturbed. So at low or limiting minima the defect was undone and the film relaxed, and any gain of over 0.05 eV was added back there, and at each minimum that is nearer to that film than to the first. That test can miss a gain, so a low site may still owe some of its depth to one. It can also find a gain that a form hadn't taken, which puts that form too high. At −1, H was also searched throughout the cell as a hydroxyl beside two electrons that metals trap, mostly by drawing two metals together as the O between them made way. That search was at (¼, ¼, ¼), and passed over any form whose undoing left the glass itself lower. Each such form has its own correction for images. It had no hops, so how fast it arises is unknown. Hops between those minima were then tried in rounds, the likeliest to carry the flow first, by nudged elastic bands or from guessed saddles, and each saddle was converged and relaxed down both sides. It gets the lesser of their gains, and lies no lower than either. A converged elastic band also joins its own ends, at its top, and a low one that failed to was run longer, with twice the images. A band can step over a narrow saddle or a gain, or pass through a minimum or a hop that spans the cell, and so may join its ends too low. The search paired only minima whose O lie within 3.5 Å in the perfect film, and tried at most two hops between two O. But the film can shift two O together, so a last stage also allowed pairs whose O lie further apart, and any hop that was guessed to be low. It tried those that were likely to lower the way across, in up to six rounds. The long-range barrier is the top of the lowest way that was found from a site to its own periodic image, over the cell's lowest site, without the zero-point energy. The diffusivity D is that of one defect in equilibrium on the whole periodic network, as the mean of three axes. The search aims at the lowest way in any direction, so D is often that of one channel, which repeats from cell to cell. Rates are from harmonic transition-state theory with quantum modes and no thermal expansion, times Skodje and Truhlar's tunnelling factor for a parabolic barrier. A prefactor is one saddle's rate divided by exp(−barrier/kT), so it includes the zero-point energy, which the barrier leaves out. Every method's rate has r²SCAN's prefactor, in which any other mode within 15 cm⁻¹ of zero counts as 15. The modes are the whole cell's, at the search's settings. A site's share of the time includes its vibrations' free energy, and a rate from the lowest site counts only for that site's share. Only the sites and saddles that matter most were converged at 540 eV, and have their own hybrids and modes. The rest keep the search's energies, moved as those moved on average, though a hybrid can reorder them by a few tenths of an eV. A linear fit of ours, of the hybrids' energies to interatomic distances, then picked any further minima of charge +1 that a hybrid might put under the lowest, and up to three of those were converged too. One was passed over if it lay in another relaxed film, or if its own or a neighbour's undoing showed a gain in r²SCAN, or by that fit one of over half its depth in a hybrid. No value is the fit's. It also picked saddles to converge, where their assumed heights made a hybrid's way across seem too low or too high. A step's free energy is never taken as lower than that of either end. Where unconverged minima more than halved D in that way, the weightiest were converged too. A missed hop would make D too low, and a missed deeper site too high. A real film also has rarer and deeper sites than one cell, and other defects that trap, so fewer defects should move more slowly there. A formation energy has the Fermi level at the same method's conduction edge, with the atoms at rest, counts O from ½O₂ and H from ½H₂, and has Kumagai and Oba's correction for a charge's images, as the mean over the cell's converged structures at that charge. The level is the Fermi level at which the lowest forms that were found at the two charges tie, wherever they lie in the cell. It's counted from that edge, so one in the gap is negative. D at the edge is for the Fermi level at the conduction edge, if the proton freely becomes the cell's lowest hydride or, where that was searched, its lowest hydroxyl beside two trapped electrons, which are assumed not to move. It counts H's own three modes in each. A hydride can in fact hop, which may raise it by several decades where the (+1/−1) level is in the gap, while a lower form at −1 would lower it. In, Ga and Zn count as bonded to O within 2.65, 2.35 and 2.5 Å, and to H within 2.45, 2.2 and 2.25. A bond to O is broken or made if it passes that by 0.15 Å on both sides.", "film's_making": "The film is modelled by 7 cubic, periodic and stoichiometric cells of 168 atoms, with no surface and no hydrogen of their own. A learned potential cooled each from a melt, at 10 K/ps from 1,900 to 700 K, at no pressure. 1 more of this film's cells was dropped for beginning to crystallise. r²SCAN relaxed the cells to zero pressure, though a cube keeps a shear stress of about 1 GPa, and aged them: it put a vacancy (neutral, and +2) or a proton at each O, or a hydride beside each metal atom, relaxed, undid that and relaxed again, and kept any form that was over 0.04 eV lower with no O–O or metal–metal bond. A wider search can still find lower ones. A sputtered or ALD film isn't made so, and its structure may differ.", "known_errors": "In six cells of different compositions, r²SCAN's search went on with more starts at every O and about 70% more hops, but within its limits on which minima it pairs. That moved the barrier by at most 0.04 eV (3%), and D at 300 °C by at most 0.4 of a decade. An anneal by a learned potential, of 32 ps at up to 900 K, then led to a deeper site in two, by 0.12 and 0.18 eV (9 and 15% of the barrier, and about a decade in D), or in all six, by up to 0.5, if changes that span the cell count. In 14 cells the lowest site and the two weightiest saddles were converged again in a cell eight times as large, in r²SCAN at the lower cutoff and with no new search. The heights of 27 saddles moved by 0.12 eV (root mean square; 9% of the mean barrier), and by up to 0.3, while 1 didn't converge. None of those cells was of lowered density. Some of a site's depth in a hybrid may be a gain of the film's that r²SCAN lacks. The remaining tests were of single hops in such films. At the full cutoff and with opposite finite differences, 12 hops' r²SCAN prefactors moved by 0.08 of a decade (root mean square; 20%), but the harmonic approximation itself wasn't tested. At the same structures, 31 r²SCAN barriers differed in VASP by 0.05 eV (root mean square; 6%). Against the RPA at the same structures, 36 barriers of defects with H were on average 12% lower in r²SCAN, and 7 to 8% in HSE06 and DD-PBE0, while HISS's scattered by 12%. For 24 of bare vacancies, the root mean square difference was 5% in HSE06 and DD-PBE0, 10% in r²SCAN and 14% in HISS.", "lab_check": "For H⁺ in crystalline In₂O₃, HSE06's diffusivity at 450 °C was 6 times the measured one, within our bar of 30 times, but its activation energy was 44% (0.21 eV) too high, which misses our bar of 25%. In amorphous InGaZnO₄, HSE06's diffusivity (a geometric mean of eight cells) was off from four measured ones by a factor of 12 (from the logarithms' root mean square), within the bar of 30, being about 12 times too low at 100 °C and 19 times too high at 400. Its activation energy was 54% (0.44 eV) over the slope through those four, which misses the bar of 25%, and the other methods' were 46 to 68% over. The search was widened after the first comparison, in which HSE06 had a factor of 14 and 61%. The four are from one study, by way of a later paper's figure, of films rich in H whose ratio we took to be 1:1:1, and don't lie on one line: deuterium's slope up to 200 °C is 0.89 eV, and H's from 300 °C is 1.29. In crystalline ZnO, where we set no bar as measured slopes disagree, HSE06's diffusivity at 300 °C was about 85 times two measured ones, which traps may lower. Models of films' anneals and transistors' drift that were built on like calculations have missed their tests against measurements.", "cell": {"name": "cell 5", "atoms": "In36 Ga12 Zn24 O96", "side_Å": 13.01, "film's_density_g/cm³": 6.19, "defects_per_cm³": "5e+20"}, "search": "432 relaxations and 376 tried hops (16 of them in the last stage) gave 391 minima and 301 saddles that were kept. Of those, 8 sites and 17 tops were converged at 540 eV and kept, which in r²SCAN at 300 °C have 90% of the defect's time and 92% of the resistance. The main ones are given.", "lowest_sites": [{"site": "O 124 (InGaZn)", "hydrogen": [{"nearest_O_Å": 1.027, "next_O_Å": 1.46, "between_those_O_Å": 2.48, "nearest_O's_metals": "Ga at 1.93 Å (4 O), In at 2.14 Å (6 O)", "Bader_charge_e": 0.64}], "film's_change": {"furthest_move": "O by 0.49 Å", "bonds_broken": "1 In–O and 1 Zn–O", "bonds_made": "2 Zn–O"}, "over_the_lowest_eV": {"r²SCAN": 0.0, "HSE06": 0.03, "DD-PBE0": 0.04, "HISS": 0.13, "HSE06, relaxed": 0.0}, "share_of_the_defect's_time_in_r²SCAN": {"100 °C": "44%", "400 °C": "27%"}, "notes": ["Converging it again in HSE06 moved an atom by 0.5 Å, to the same structure as another site, so the two count once in relaxed HSE06."]}, {"site": "O 124 (InGaZn)", "hydrogen": [{"nearest_O_Å": 1.018, "next_O_Å": 1.5, "between_those_O_Å": 2.51, "nearest_O's_metals": "Ga at 1.93 Å (4 O), In at 2.16 Å (6 O), Zn at 2.48 Å (5 O)", "Bader_charge_e": 0.63}], "film's_change": {"furthest_move": "O by 0.49 Å", "bonds_broken": "1 Zn–O", "bonds_made": "1 Zn–O"}, "over_the_lowest_eV": {"r²SCAN": 0.0, "HSE06": 0.0, "DD-PBE0": 0.0, "HISS": 0.04, "HSE06, relaxed": 0.0}, "share_of_the_defect's_time_in_r²SCAN": {"100 °C": "22%", "400 °C": "16%"}}, {"site": "O 81 (In2Zn2)", "hydrogen": [{"nearest_O_Å": 0.969, "next_O_Å": 2.49, "between_those_O_Å": 2.9, "nearest_O's_metals": "Zn at 1.99 Å (4 O), In at 2.21 Å (6 O), In at 2.48 Å (5 O)", "Bader_charge_e": 0.57}], "film's_change": {"furthest_move": "Zn by 1.37 Å", "move_over_0.5_Å": "2 Zn, 1 In and 3 O", "bonds_broken": "1 In–O and 2 Zn–O", "bonds_made": "2 In–O and 3 Zn–O"}, "over_the_lowest_eV": {"r²SCAN": 0.0, "HSE06": 0.04, "DD-PBE0": 0.02, "HISS": 0.0, "HSE06, relaxed": 0.03}, "share_of_the_defect's_time_in_r²SCAN": {"100 °C": "4%", "400 °C": "4%"}}], "lowest_way_across_in_r²SCAN": {"steps": 17, "sites": "O 145 (In3Ga), O 130 (InGaZn), O 93 (In2Zn), O 142 (InGaZn), O 113 (In3Zn), O 82 (In3), O 119 (InGaZn), O 145 (In3Ga)"}, "limiting_steps": [{"step": "the proton moves to another O", "top": "a saddle", "sites": ["InGaZn", "In3Ga"], "H_moves_Å": 1.48, "film's_change": {"furthest_move": "O by 0.96 Å", "move_over_0.5_Å": "2 O and 1 Ga", "bonds_broken": "1 Ga–O", "bonds_made": "1 Ga–O and 1 Zn–O"}, "hydrogen": [{"nearest_O_Å": 1.204, "next_O_Å": 1.25, "between_those_O_Å": 2.44, "nearest_O's_metals": "Ga at 1.88 Å (4 O), In at 2.09 Å (5 O)", "Bader_charge_e": 0.61}], "atoms_within_3.5_Å_of_the_moving_H_xyz": "H 0.00 0.00 0.00; O -1.08 -0.27 0.45; O 1.17 0.02 -0.46; Ga -1.55 -1.50 -0.90; In 1.42 -1.99 0.64; O -0.06 -2.53 -0.66; O 0.32 2.09 1.56; In -1.47 1.00 2.07; In 2.24 1.22 1.01; In 1.13 1.43 -2.08; O -0.64 2.42 -1.32; O 2.44 -0.68 1.90; O -1.85 -0.75 -2.57", "imaginary_wavenumber_cm⁻¹": 834, "over_the_lowest_site_eV": {"r²SCAN": 1.14, "HSE06": 1.34, "DD-PBE0": 1.36, "HISS": 1.69, "HSE06, relaxed": 1.35}, "prefactor_from_r²SCAN's_lowest_site_THz": {"100 °C": 45.0, "200 °C": 18.0, "300 °C": 11.0, "400 °C": 7.5}, "share_of_the_network's_resistance_in_r²SCAN": {"100 °C": "60%", "400 °C": "18%"}, "sets_the_barrier_in": ["r²SCAN"]}, {"step": "the proton turns on its O", "top": "a saddle", "sites": ["InGaZn"], "H_moves_Å": 2.86, "film's_change": {"furthest_move": "O by 0.86 Å", "move_over_0.5_Å": "1 O"}, "hydrogen": [{"nearest_O_Å": 0.965, "next_O_Å": 2.25, "between_those_O_Å": 3.14, "nearest_O's_metals": "Ga at 1.84 Å (4 O), In at 2.13 Å (5 O)", "Bader_charge_e": 0.55}], "atoms_within_3.5_Å_of_the_moving_H_xyz": "H 0.00 0.00 0.00; O 0.30 0.67 -0.63; Zn 0.97 -1.32 1.16; Ga -1.29 1.27 -1.34; O -0.69 -0.63 2.05; O -0.59 -2.20 -0.13; O -2.59 0.61 -0.27; In 2.36 1.18 -0.54; In -2.29 -1.25 0.71; O 2.66 -0.84 0.14; O 1.17 1.91 2.02; In -0.66 1.25 2.95; O -1.38 0.75 -3.07; Zn 2.42 -2.17 -1.29", "imaginary_wavenumber_cm⁻¹": 645, "over_the_lowest_site_eV": {"r²SCAN": 1.14, "HSE06": 1.21, "DD-PBE0": 1.21, "HISS": 1.33, "HSE06, relaxed": 1.2}, "prefactor_from_r²SCAN's_lowest_site_THz": {"100 °C": 14.0, "200 °C": 15.0, "300 °C": 17.0, "400 °C": 18.0}, "share_of_the_network's_resistance_in_r²SCAN": {"100 °C": "25%", "400 °C": "24%"}, "sets_the_barrier_in": ["HISS"]}, {"step": "the proton moves to another O, with its O–H bond whole at the top", "top": "a saddle", "sites": ["In2Zn", "InGaZn2"], "H_moves_Å": 2.28, "film's_change": {"furthest_move": "Zn by 1.13 Å", "move_over_0.5_Å": "1 Zn and 1 O", "bonds_broken": "2 Zn–O", "bonds_made": "1 In–O, 1 Ga–O and 1 Zn–O"}, "hydrogen": [{"nearest_O_Å": 0.984, "next_O_Å": 1.86, "between_those_O_Å": 2.62, "nearest_O's_metals": "In at 2.13 Å (5 O), Zn at 2.14 Å (4 O), In at 2.30 Å (5 O)", "Bader_charge_e": 0.61}], "atoms_within_3.5_Å_of_the_moving_H_xyz": "H 0.00 0.00 0.00; O -0.15 0.86 0.45; O 0.85 -1.55 0.56; Zn 1.98 0.92 0.68; O -0.74 -0.48 -2.14; In -2.19 0.13 1.20; Zn -0.45 -2.18 -1.14; O -2.03 -1.73 0.23; In -0.19 2.73 -0.58; In 1.18 -0.01 -2.71; O 1.64 -1.97 -2.02; O 0.82 2.06 -2.40; Ga 0.04 -2.91 1.51; O 3.39 -0.34 0.17; O 1.90 2.85 -0.07; O 2.19 0.93 2.55", "imaginary_wavenumber_cm⁻¹": 282, "over_the_lowest_site_eV": {"r²SCAN": 1.03, "HSE06": 1.12, "DD-PBE0": 1.13, "HISS": 1.32, "HSE06, relaxed": 1.12}, "prefactor_from_r²SCAN's_lowest_site_THz": {"100 °C": 11.0, "200 °C": 10.0, "300 °C": 11.0, "400 °C": 11.0}, "share_of_the_network's_resistance_in_r²SCAN": {"100 °C": "1%", "400 °C": "6%"}}, {"step": "the proton moves to another O", "top": "a saddle", "sites": ["In2GaZn", "InZn2"], "H_moves_Å": 1.85, "film's_change": {"furthest_move": "O by 0.66 Å", "move_over_0.5_Å": "2 O", "bonds_broken": "1 In–O", "bonds_made": "1 Ga–O"}, "hydrogen": [{"nearest_O_Å": 1.165, "next_O_Å": 1.27, "between_those_O_Å": 2.36, "nearest_O's_metals": "Zn at 1.92 Å (4 O), Zn at 2.06 Å (4 O), In at 2.15 Å (6 O)", "Bader_charge_e": 0.61}], "atoms_within_3.5_Å_of_the_moving_H_xyz": "H 0.00 0.00 0.00; O -0.16 -1.09 -0.39; O -0.44 1.05 0.56; Zn -1.65 -0.60 0.95; O 1.52 0.87 -1.65; In -0.14 -0.37 -2.41; In 0.77 1.04 2.27; O 2.48 0.55 1.16; O -1.76 1.17 -1.86; In -0.47 2.72 -0.70; Zn 0.35 -2.92 -0.12; Ga 2.96 0.23 -0.61; O -1.22 0.07 2.80", "imaginary_wavenumber_cm⁻¹": 836, "over_the_lowest_site_eV": {"r²SCAN": 1.19, "HSE06": 1.23, "DD-PBE0": 1.23, "HISS": 1.33, "HSE06, relaxed": 1.22}, "prefactor_from_r²SCAN's_lowest_site_THz": {"100 °C": 170.0, "200 °C": 90.0, "300 °C": 63.0, "400 °C": 50.0}, "share_of_the_network's_resistance_in_r²SCAN": {"100 °C": "0%", "400 °C": "0%"}, "sets_the_barrier_in": ["HSE06", "DD-PBE0", "HSE06, relaxed"]}], "long-range_barrier_eV": {"r²SCAN": 1.14, "HSE06": 1.23, "DD-PBE0": 1.23, "HISS": 1.33, "HSE06, relaxed": 1.22}, "its_range_across_methods": {"eV": 0.19, "percent_of_their_mean": 15}, "that_barrier_plus_the_lowest_site's_formation_energy_eV": {"r²SCAN": -0.18, "HSE06": 0.09, "DD-PBE0": 0.43, "HISS": 0.49, "HSE06, relaxed": 0.11}, "level_(+1/−1)_between_the_lowest_forms,_with_H⁻_alone_at_−1,_from_the_conduction_edge_eV": {"r²SCAN": 1.16, "HSE06": 1.05, "DD-PBE0": 0.7, "HISS": 0.72, "HSE06, relaxed": 1.02}, "that_level_with_the_lower_of_H⁻_and_a_hydroxyl_beside_two_trapped_electrons_eV": {"r²SCAN": 0.92, "HSE06": 0.81, "DD-PBE0": 0.49, "HISS": 0.65, "HSE06, relaxed": 0.78}, "methods_agree_on_that_one's_sign": true, "note_on_it": "In r²SCAN and HSE06 it rests on a shallow trap, whose electrons the band may take in a larger cell.", "diffusivity": {"100 °C": {"log10_of_D_in_cm²/s": {"r²SCAN": -16.2, "HSE06": -16.9, "DD-PBE0": -16.9, "HISS": -17.9, "HSE06, relaxed": -16.7}, "range_in_decades": 1.7, "log10_of_D_at_the_edge": "the same", "proton's_over_deuteron's_in_r²SCAN": 2.8}, "200 °C": {"log10_of_D_in_cm²/s": {"r²SCAN": -13.2, "HSE06": -13.6, "DD-PBE0": -13.7, "HISS": -14.4, "HSE06, relaxed": -13.4}, "range_in_decades": 1.2, "log10_of_D_at_the_edge": "the same", "proton's_over_deuteron's_in_r²SCAN": 2.0}, "300 °C": {"log10_of_D_in_cm²/s": {"r²SCAN": -11.3, "HSE06": -11.5, "DD-PBE0": -11.5, "HISS": -12.2, "HSE06, relaxed": -11.3}, "range_in_decades": 0.9, "log10_of_D_at_the_edge": "the same", "proton's_over_deuteron's_in_r²SCAN": 1.7}, "400 °C": {"log10_of_D_in_cm²/s": {"r²SCAN": -9.9, "HSE06": -10.1, "DD-PBE0": -10.1, "HISS": -10.6, "HSE06, relaxed": -9.9}, "range_in_decades": 0.7, "log10_of_D_at_the_edge": "the same", "proton's_over_deuteron's_in_r²SCAN": 1.6}}, "Arrhenius_fit_of_D": {"activation_energy_eV": {"r²SCAN": 1.04, "HSE06": 1.14, "DD-PBE0": 1.14, "HISS": 1.21, "HSE06, relaxed": 1.12}, "log10_of_D0_in_cm²/s": {"r²SCAN": -2.1, "HSE06": -1.5, "DD-PBE0": -1.5, "HISS": -1.6, "HSE06, relaxed": -1.5}}, "notes": ["The defect was undone at 69 minima of charge +1, and the film gained under 0.05 eV at each.", "At 1 of the converged sites and tops the run in relaxed HSE06 failed or moved away, so the HSE06 single point stands in, plus the others' mean change on relaxing."], "run_times": ["rough r²SCAN relaxations of a search, in our DFT code, 71 runs (168 atoms): 49 to 237 s each on 4 vCPUs (AMD EPYC, Intel Xeon).", "rough r²SCAN searches for saddles, from guesses or nudged elastic bands, with their descents, in our DFT code, 120 runs (169 atoms): 575 to 3,826 s each on 4 vCPUs (AMD EPYC, Intel Xeon).", "rough r²SCAN nudged elastic bands with twice the images, and their saddles and descents, in our DFT code (169 atoms): 662 s on 8 vCPUs (AMD EPYC).", "rough r²SCAN searches for saddles, from guesses or nudged elastic bands, with their descents, in our DFT code, 16 runs (169 atoms): 157 to 1,928 s each on 8 vCPUs (AMD EPYC, Intel Xeon).", "rough r²SCAN relaxations of a search, in our DFT code, 4 runs (168 atoms): 39 to 76 s each on 8 vCPUs (AMD EPYC, Intel Xeon).", "r²SCAN relaxation and single point, in our DFT code, 7 runs (169 atoms): 14 to 19 s each on one H200.", "single points in HSE06, DD-PBE0, HISS, with the search for lower states, in our DFT code, 18 runs (169 atoms): 38 to 64 s each on one H200.", "HSE06 relaxation and single point, in our DFT code, 7 runs (169 atoms): 21 to 31 s each on one H200.", "the whole cell's rough r²SCAN force constants, by finite differences, in our DFT code, 18 runs (169 atoms): 124 to 227 s each on one H200.", "r²SCAN saddle search and single point, in our DFT code, 11 runs (169 atoms): 13 to 24 s each on one H200.", "HSE06 saddle search and single point, in our DFT code, 11 runs (169 atoms): 28 to 44 s each on one H200.", "the molecule H₂ in each method, in our DFT code (2 atoms): 46 s on one H200.", "r²SCAN relaxation and single point, in our DFT code, 2 runs (169 atoms): 285 to 568 s each on 8 vCPUs (Intel Xeon).", "single points in HSE06, DD-PBE0, HISS, with the search for lower states, in our DFT code, 7 runs (169 atoms): 44 to 68 s each on one H100.", "HSE06 relaxation and single point, in our DFT code, 2 runs (169 atoms): 26 to 29 s each on one H100.", "the whole cell's rough r²SCAN force constants, by finite differences, in our DFT code, 6 runs (169 atoms): 129 to 161 s each on one H100.", "r²SCAN saddle search and single point, in our DFT code, 5 runs (169 atoms): 212 to 532 s each on 8 vCPUs (AMD EPYC, Intel Xeon).", "HSE06 saddle search and single point, in our DFT code, 5 runs (169 atoms): 32 to 38 s each on one H100."]}